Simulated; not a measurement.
{"formula": "K2Sn2O3", "space_group": "I2_13", "property": "spin–orbit splittings at the band edges", "method": {"name": "r²SCAN with spin–orbit coupling", "program": "dft", "known_error": "In our tests on 11 semiconductors with no atom heavier than tellurium, r²SCAN's split-off energies were typically 5% under the measured ones (in Carrier and Wei, arXiv:cond-mat/0403409), while its gaps are usually too narrow, and its spin splittings have had only one test against measurement (Sakano et al., arXiv:1205.3005)."}, "notes": ["The bands, and so the gap, were made self-consistent with spin–orbit coupling, with no atom moved.", "Coordinates of k are in the reciprocal axes of the conventional cell.", "The remaining notes are on the crystal's structure and ground state.", "The gap in r²SCAN is typically 20 to 30% too narrow, by our tests."], "values": {"r²SCAN_gap_without_the_coupling_eV": 1.5, "r²SCAN_gap_with_the_coupling_eV": 1.39, "valence_top_at": "H", "conduction_bottom_at": "near k = (0.92, 0, 0)", "valence_spin_splitting_meV": 0, "valence_spin_splitting_coefficient_α_eV_Å": "under 0.05", "conduction_spin_splitting_meV": 100, "conduction_spin_splitting_coefficient_α_eV_Å": 0.77}, "structure": {"cell": {"a": 8.362}, "sites": [["K", "8a", 0.0093, 0.0093, 0.0093], ["Sn", "8a", 0.2449, 0.2449, 0.2449], ["O", "12b", 0.2668, 0, 0.25]], "relaxed_in": "r²SCAN", "starting_structure": "a calculated one from the Materials Project"}, "ground_state": {"method": "r²SCAN", "program": "dft", "energy_above_hull_meV_per_atom": 0, "magnetic_order": "none"}, "notes_on_the_results": {"notes": ["Without the coupling, neither edge is a threefold level that lies clear of the other bands, so no split-off energy is given.", "Spins at the valence edge: the band's two branches lie within 1 meV of each other. Near H they have no splitting that is linear in k, or one with a coefficient under 0.05 eV Å. The fit gives about 0.017, which is too small to be resolved here.", "Spins at the conduction edge: the band's two branches lie 100 meV apart. The edge lies 0.063 Å⁻¹ from H, where time reversal makes them meet, and 19 meV lower than the band there. Near H they part by 2αk, with a linear coefficient α of 0.77 eV Å in every direction. The spins point towards the point or away from it, in a radial pattern. Their component along any one axis makes up at most 33% of their squared length, with each direction of k weighted by its splitting squared. Rashba's pattern makes up 0% of the spins' squared length, with the same weights."]}, "run_times": {"this_property": ["r²SCAN+SOC single point with band energies (14 atoms, 32 k-points, with a search for the band edges over many further k-points): 31 s on 16 vCPUs (AMD EPYC)."]}}